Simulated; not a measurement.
{"formula": "La3Cu2Sn4", "space_group": "C2/m", "property": "plasma frequency and Fermi velocity", "method": {"name": "r²SCAN", "program": "The DFT code and BoltzTraP2 26.3.1", "known_error": "In our tests on 28 metals, its plasma frequencies missed the measured ones by 13% in the median and were mostly too high, most of all in the magnets Fe and FeSn, at 1.7 and 2.6 times the measured."}, "notes": ["BoltzTraP2 interpolated the bands from 1842 irreducible k-points. The sums over the Fermi surface are at 300 K, without spin–orbit coupling. The plasma frequency is Drude's, unscreened. All electrons are taken to have one mean free path λ, which isn't calculated. Correlations that make electrons heavier are left out."], "caution": "The crystal's structure or ground state is in some doubt; see the notes after the results.", "values": {"plasma_frequency_eV": 2.64, "rms_fermi_velocity_1e5_m_per_s": 4.5, "resistivity_times_mean_free_path_1e-16_ohm_m2": 33.1, "lowest_plasma_frequency_eV": 2.14, "highest_plasma_frequency_eV": 2.94, "resistivity_times_mean_free_path_along_best_axis_1e-16_ohm_m2": 26.9, "resistivity_times_mean_free_path_along_worst_axis_1e-16_ohm_m2": 45.9}, "structure": {"cell": {"a": 11.571, "b": 4.662, "c": 8.979, "beta": 105.07}, "sites": [["La", "2a", 0, 0, 0], ["La", "4i", 0.367, 0, 0.3142], ["Cu", "4i", 0.3186, 0, 0.6414], ["Sn", "4i", 0.0882, 0, 0.3986], ["Sn", "4i", 0.2923, 0, 0.925]], "relaxed_in": "r²SCAN", "starting_structure": "a calculated one from the Alexandria database"}, "ground_state": {"method": "r²SCAN", "program": "dft", "energy_above_hull_meV_per_atom": 23, "magnetic_order": "none"}, "notes_on_the_results": {"notes": ["The plasma frequency is 2.94 eV at 9° from a, 2.79 along b and 2.14 at 9° from the normal to the ab plane, with a root mean square of 2.64. On their own k-mesh, these sums have 0.34 states per eV and atom at the Fermi level.", "The resistivity times λ is 26.9 × 10⁻¹⁶ Ω m² at 2° from a, 31.6 along b and 45.9 at 2° from the normal to the ab plane, with a harmonic mean of 33.1.", "The remaining notes are on the crystal's structure and ground state.", "Started from a learned potential's guess instead, DFT relaxes the crystal into another form, with space group C2/m and 26.74 Å³ per atom, which is 23 meV per atom lower.", "The crystal lies 23 meV per atom above another structure of this formula, one from Alexandria in space group C2/m too but with its atoms arranged differently."]}, "run_times": {"this_property": ["r²SCAN single point with band energies, 8 runs (9 atoms, 200 k-points): from 13 s (bands at 112 k-points) to 53 s (bands at 921 k-points) on 16 vCPUs (AMD EPYC), summing to 3.8 min.", "BoltzTraP2, band interpolation and Boltzmann transport, 4 runs (9 atoms): from 3 s (7 bands, 262 irreducible k-points) to 20 s (7 bands, 1,842 irreducible k-points) on 4 vCPUs (AMD EPYC), summing to 31 s.", "Together these used 63 vCPU-minutes."]}}